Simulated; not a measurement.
{"formula": "SrCaSn3", "space_group": "Cmcm", "property": "electric field gradients and quadrupole couplings", "method": {"name": "r²SCAN", "program": "dft", "known_error": "In our tests on 74 crystals, 83 quadrupole couplings of various elements lay typically 10% from the measured ones, and within 25% four times in five, though small ones can be far off."}, "notes": ["The gradients are for atoms at rest. Vzz is the tensor's principal value of largest size. A coupling is the size of eQVzz/h, for the isotope's tabulated quadrupole moment Q (Stone, IAEA, INDC(NDS)-0833, 2021). A site's number counts its element's sites in the structure's order.", "Spin–orbit coupling is left out, which can move the gradients at and beside Sn. In our tests it moved some heavy elements' by next to nothing, and Bi's in Bi₂Se₃ by over half."], "caution": "Some of these results are doubtful; see the notes after them.", "structure": {"cell": {"a": 4.771, "b": 30.542, "c": 4.458}, "sites": [["Sr", "4c", 0, 0.0799, 0.25], ["Ca", "4c", 0, 0.7956, 0.25], ["Sn", "4c", 0, 0.3715, 0.25], ["Sn", "4c", 0, 0.4712, 0.25], ["Sn", "4c", 0, 0.6895, 0.25]], "relaxed_in": "r²SCAN", "starting_structure": "a calculated one from the Alexandria database"}, "values": {"sites": {"Sr": {"Vzz_1e21_V_per_m2": -2.94, "asymmetry": 0.31, "isotope": "87Sr", "quadrupole_coupling_size_MHz": 21.7, "highest_NQR_line_MHz": 3.58}, "Ca": {"Vzz_1e21_V_per_m2": 0.56, "asymmetry": 0.59, "Vzz_axis": "along b (towards a neighbouring Sn)", "isotope": "43Ca", "quadrupole_coupling_size_MHz": 0.548, "highest_NQR_line_MHz": 0.113}, "Sn1": {"Vzz_1e21_V_per_m2": -12.7, "asymmetry": 0.05}, "Sn2": {"Vzz_1e21_V_per_m2": 13.4, "asymmetry": 0.09}, "Sn3": {"Vzz_1e21_V_per_m2": -13.1, "asymmetry": 0.36}}}, "ground_state": {"method": "r²SCAN", "program": "dft", "energy_above_hull_meV_per_atom": 70, "magnetic_order": "none"}, "notes_on_the_results": {"notes": ["At Sr, Sn1, Sn2 and Sn3, a coarser mesh of k-points may change the gradient by up to a quarter, or by 0.04 × 10²¹ V/m² where it is small."]}, "run_times": {"this_property": ["r²SCAN single point with electric field gradients, 2 runs (10 atoms): 26 s (630 k-points) and 52 s (1,248 k-points) on 16 vCPUs (Intel Xeon)."]}}